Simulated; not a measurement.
{"formula": "RbAcCuO3", "space_group": "C2/m", "property": "effective masses", "method": {"name": "r²SCAN without spin–orbit coupling or phonons, as the bare bands' conductivity masses, averaged over each edge's carriers at 300 K", "program": "The DFT code and BoltzTraP2 26.3.1", "known_error": "We have no test on magnets, whose masses depend strongly on the functional."}, "notes": ["A carrier's mass is the harmonic mean over directions.", "The distance to the next band is the least at one k-point, among the states within 0.1 eV of the edge.", "The masses are averaged over magnetic domains.", "Spin–orbit coupling on its heavy atoms can change the masses markedly.", "The moments are held in their order, which a real crystal may have lost at 300 K. Another order, even of nearly the same energy, can halve or double a heavy mass.", "Values are capped at 50 mₑ. A heavier mass is only rough, and the interpolation's noise can make it far too light.", "The remaining notes are on the crystal's structure and ground state.", "r²SCAN binds monovalent Cu in oxides too weakly against divalent Cu and the metal, by about 0.1 eV for each Cu atom in our test against measurement. So it makes Cu₂O unstable against CuO and Cu, though the real one is stable.", "r²SCAN can choose the wrong magnetic order, or give one to a crystal that really has none."], "caution": "Some of these results are doubtful; see the notes after them.", "structure": {"cell": {"a": 13.635, "b": 4.056, "c": 7.791, "beta": 106.28}, "sites": [["Rb", "4i", 0.1377, 0, 0.0632], ["Cu", "4i", 0.4917, 0, 0.7106], ["Ac", "4i", 0.1504, 0, 0.5861], ["O", "4i", 0.0081, 0, 0.3008], ["O", "4i", 0.3435, 0, 0.6304], ["O", "4i", 0.3619, 0, 0.2231]], "relaxed_in": "r²SCAN", "starting_structure": "a calculated one from the Alexandria database"}, "values": {"electron_mass_mₑ": 1.6, "electron_masses_by_direction_mₑ": {"along b": 0.57, "along a": 16, "normal to the ab plane": "over 50"}, "electron_density_of_states_mass_mₑ": 7.7, "effective_density_of_conduction_states_at_300_K_per_cm3": 5.4e+20, "distance_to_the_next_conduction_band_of_its_spin_eV": 0.0, "hole_mass_mₑ": 0.8, "hole_masses_by_direction_mₑ": {"along b": 0.27, "along a": 8.7, "normal to the ab plane": "over 50"}, "hole_density_of_states_mass_mₑ": 4.6, "effective_density_of_valence_states_at_300_K_per_cm3": 2.5e+20, "distance_to_the_next_valence_band_of_its_spin_eV": 0.0}, "ground_state": {"method": "r²SCAN", "program": "dft", "energy_above_hull_meV_per_atom": 13, "magnetic_order": "antiferromagnetic"}, "notes_on_the_results": {"notes": ["Electrons: 0.57 mₑ along b, 15.5 along a and 1000 normal to the ab plane, with a harmonic mean of 1.65. Their density-of-states mass, with all bands and valleys, is 7.74 mₑ. At the edge's own wavevector, the next band of its spin lies 0.01 eV higher. Among the states within 0.1 eV of the edge, that vertical distance falls to zero.", "Holes: 0.27 mₑ along b, 8.74 along a and 330 normal to the ab plane, with a harmonic mean of 0.80. Their density-of-states mass, with all bands and valleys, is 4.57 mₑ. At the edge's own wavevector, the next band of its spin lies 0.02 eV lower. Among the states within 0.1 eV of the edge, that vertical distance falls to zero.", "The gap of these bands, 1.08 eV, is well under HSE06's, 3.09, but HSE06 can overstate the gaps of such compounds, so either may be the nearer.", "The magnetic cell is twice as large as the crystal's primitive cell. That folds the bands, so the next band can be the same one, brought from another wavevector.", "The remaining notes are on the crystal's structure and ground state.", "Without a U, the gap in r²SCAN of a compound with moments on an open d shell can be several times too narrow."]}, "run_times": {"this_property": ["r²SCAN single point with band energies, 5 runs (24 atoms, 96 k-points, spin-polarised): from 46 s (bands at 76 k-points) to 6.3 min (bands at 320 k-points) on 16 vCPUs, summing to 14 min.", "BoltzTraP2, band interpolation and Boltzmann transport (24 atoms, 8 bands, 577 irreducible k-points): 7 s on 4 vCPUs (Intel Xeon).", "Together these used 3.6 vCPU-hours."]}}